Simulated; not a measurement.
{"formula": "SbOF3", "space_group": "P-1", "property": "phonon spectrum", "method": {"name": "harmonic phonons by finite displacements in r²SCAN+rVV10", "program": "The DFT code for the forces and phonopy 4.13 for the interpolation, with our own scripts for the force constants and sums", "known_error": "In our tests of r²SCAN on insulators without moments, the highest optical frequency at Γ, without any longitudinal shift, was typically 1.3% from the measured one (91 crystals) and the entropy at 298 K 1.2% (62), with nine in ten within about 6 and 4%, but one soft polar mode was 30% too low."}, "notes": ["The force constants are from frozen waves at 8 distinct wavevectors, on a superlattice that is at least 10 Å across.", "The LO–TO splitting is from Born charges and ε∞ found by perturbation theory with r²SCAN.", "The optical frequencies at Γ are without the shift of the longitudinal modes.", "The sums over the modes are given whether or not the crystal survives to each temperature, and leave out anharmonicity and thermal expansion.", "An instability between the calculated wavevectors could be missed, as could a weak one to a uniform strain.", "The Debye temperature is that of a Debye spectrum with the same mean frequency, and can lie far from the usual one, which rests on the sound waves.", "Wavevectors q are in the reciprocal axes of the conventional cell.", "The values leave out spin–orbit coupling.", "The remaining notes are on the crystal's structure and ground state.", "The gap of a halide in r²SCAN+rVV10 is typically 25 to 35% too narrow, by our tests."], "caution": "Some of these results are doubtful; see the notes after them.", "structure": {"cell": {"a": 5.428, "b": 7.787, "c": 8.277, "alpha": 95.44, "beta": 115.02, "gamma": 100.42}, "sites": [["Sb", "2i", 0.0284, 0.0281, 0.2103], ["Sb", "2i", 0.0877, 0.3159, 0.5736], ["O", "2i", 0.0314, 0.7688, 0.6785], ["O", "2i", 0.1288, 0.8903, 0.3969], ["F", "2i", 0.0641, 0.8587, 0.0159], ["F", "2i", 0.184, 0.4475, 0.8003], ["F", "2i", 0.2336, 0.559, 0.5192], ["F", "2i", 0.3437, 0.1038, 0.9061], ["F", "2i", 0.4011, 0.1293, 0.2699], ["F", "2i", 0.4458, 0.2766, 0.6463]], "relaxed_in": "r²SCAN+rVV10", "starting_structure": "a calculated one from the Alexandria database"}, "values": {"has_imaginary_modes": false, "highest_frequency_cm-1": 880, "optical_frequencies_at_gamma_cm-1": [51, 62, 67, 87, 100, 101, 110, 122, 139, 140, 141, 157, 159, 170, 170, 178, 183, 183, 202, 214, 216, 226, 239, 246, 254, 267, 278, 279, 293, 307, 310, 322, 328, 359, 373, 383, 390, 418, 425, 466, 478, 485, 495, 499, 510, 630, 635, 657, 658, 675, 677, 701, 703, 779, 829, 841, 872], "highest_longitudinal_frequency_at_gamma_cm-1": 880, "frequencies_at_zone_boundary_cm-1": {"q = (0, 0, 1/2)": [21, 30, 45, 60, 69, 77, 82, 88, 105, 118, 122, 126, 137, 139, 155, 155, 170, 173, 179, 189, 197, 198, 214, 229, 231, 240, 250, 264, 267, 282, 284, 296, 308, 314, 314, 329, 361, 368, 392, 394, 425, 443, 473, 481, 486, 495, 499, 518, 633, 637, 657, 658, 676, 683, 701, 706, 779, 840, 867, 869], "q = (0, 1/2, 0)": [25, 36, 40, 54, 68, 77, 78, 84, 94, 118, 136, 136, 142, 143, 159, 161, 165, 173, 179, 180, 197, 200, 207, 209, 236, 241, 253, 255, 271, 288, 289, 298, 303, 309, 323, 328, 364, 367, 391, 395, 428, 446, 473, 480, 487, 491, 502, 516, 630, 636, 657, 657, 676, 681, 701, 705, 780, 829, 872, 880], "q = (1/2, 0, 0)": [28, 34, 48, 53, 65, 76, 83, 94, 101, 114, 117, 135, 140, 145, 153, 162, 168, 176, 177, 180, 185, 198, 216, 220, 238, 240, 251, 252, 269, 272, 283, 290, 305, 307, 327, 330, 358, 375, 386, 389, 419, 430, 467, 483, 485, 492, 504, 505, 630, 636, 665, 668, 676, 678, 702, 724, 779, 828, 841, 872], "q = (0, 1/2, 1/2)": [29, 35, 41, 55, 63, 66, 92, 106, 109, 114, 121, 126, 134, 152, 156, 156, 166, 169, 175, 190, 194, 195, 205, 220, 234, 237, 249, 250, 278, 286, 288, 302, 306, 312, 315, 329, 370, 372, 384, 393, 410, 456, 474, 485, 487, 489, 500, 529, 631, 638, 656, 659, 671, 684, 701, 708, 779, 854, 859, 870], "q = (1/2, 1/2, 0)": [34, 45, 48, 62, 69, 76, 86, 87, 97, 112, 126, 134, 141, 150, 150, 161, 170, 175, 176, 178, 184, 207, 208, 223, 235, 242, 243, 256, 269, 285, 289, 291, 302, 306, 325, 329, 363, 369, 391, 392, 420, 440, 473, 482, 485, 488, 503, 506, 630, 634, 666, 666, 672, 683, 702, 721, 779, 829, 855, 863], "q = (1/2, 0, 1/2)": [36, 44, 45, 61, 74, 78, 86, 87, 106, 110, 126, 130, 130, 140, 152, 155, 165, 177, 181, 190, 197, 200, 219, 225, 229, 236, 245, 260, 262, 283, 287, 296, 306, 311, 317, 330, 362, 369, 391, 397, 425, 429, 466, 476, 483, 493, 500, 510, 630, 636, 666, 666, 676, 678, 706, 720, 779, 836, 848, 865], "q = (1/2, 1/2, 1/2)": [44, 48, 50, 60, 60, 63, 90, 106, 106, 113, 115, 130, 135, 153, 154, 161, 163, 171, 176, 187, 189, 198, 214, 221, 227, 243, 252, 256, 270, 284, 286, 303, 305, 309, 315, 330, 367, 373, 387, 394, 414, 449, 474, 476, 480, 491, 499, 509, 630, 635, 665, 668, 674, 680, 705, 718, 779, 841, 854, 860]}, "dispersion_cm-1": {"(ζ, 0, 0)": {"ζ = 0": [0, 0, 0, 51, 62, 67, 87, 100, 101, 110, 122, 139, 140, 141, 157, 159, 170, 170, 178, 183, 185, 202, 214, 216, 226, 239, 254, 254, 267, 278, 280, 293, 307, 312, 322, 330, 359, 373, 383, 391, 424, 425, 466, 482, 485, 495, 509, 510, 630, 635, 658, 662, 677, 678, 701, 728, 779, 829, 842, 872], "ζ = 1/4*": [21, 25, 33, 56, 60, 71, 85, 97, 100, 113, 119, 137, 140, 143, 156, 160, 171, 173, 177, 182, 183, 199, 215, 219, 232, 239, 250, 257, 267, 275, 281, 292, 305, 310, 324, 330, 359, 372, 387, 390, 422, 427, 467, 483, 485, 494, 506, 508, 629, 636, 662, 665, 675, 679, 701, 727, 779, 829, 841, 872], "ζ = 1/2": [28, 34, 48, 53, 65, 76, 83, 94, 101, 114, 117, 135, 140, 145, 153, 162, 168, 176, 177, 180, 185, 198, 216, 220, 238, 240, 251, 252, 269, 272, 283, 290, 305, 307, 327, 330, 358, 375, 386, 389, 419, 430, 467, 483, 485, 492, 504, 505, 630, 636, 665, 668, 676, 678, 702, 724, 779, 828, 841, 872]}, "(0, ζ, 0)": {"ζ = 0": [0, 0, 0, 51, 62, 67, 87, 100, 101, 110, 122, 139, 141, 147, 159, 165, 170, 176, 178, 183, 186, 202, 216, 222, 232, 239, 248, 254, 274, 278, 293, 295, 307, 313, 322, 329, 359, 373, 389, 394, 425, 448, 466, 485, 490, 495, 501, 510, 630, 635, 657, 658, 677, 681, 701, 705, 779, 830, 872, 880], "ζ = 1/4*": [15, 20, 41, 51, 62, 69, 82, 91, 100, 114, 131, 138, 142, 144, 158, 163, 170, 173, 179, 180, 192, 203, 207, 218, 230, 245, 249, 254, 274, 281, 291, 298, 304, 311, 323, 328, 361, 370, 390, 394, 426, 447, 469, 484, 487, 494, 501, 513, 630, 635, 657, 657, 677, 681, 701, 705, 779, 829, 872, 880], "ζ = 1/2": [25, 36, 40, 54, 68, 77, 78, 84, 94, 118, 136, 136, 142, 143, 159, 161, 165, 173, 179, 180, 197, 200, 207, 209, 236, 241, 253, 255, 271, 288, 289, 298, 303, 309, 323, 328, 364, 367, 391, 395, 428, 446, 473, 480, 487, 491, 502, 516, 630, 636, 657, 657, 676, 681, 701, 705, 780, 829, 872, 880]}, "(0, 0, ζ)": {"ζ = 0": [0, 0, 0, 51, 62, 67, 87, 100, 101, 110, 122, 139, 141, 141, 158, 159, 170, 176, 178, 183, 195, 202, 216, 226, 239, 241, 254, 259, 270, 278, 279, 293, 307, 311, 322, 329, 359, 373, 384, 399, 420, 448, 466, 485, 486, 495, 503, 510, 635, 636, 657, 658, 677, 681, 701, 706, 779, 838, 867, 872], "ζ = 1/4*": [13, 18, 49, 49, 59, 72, 84, 92, 108, 113, 122, 129, 138, 146, 154, 159, 168, 177, 178, 184, 196, 201, 215, 229, 235, 241, 246, 266, 269, 279, 282, 294, 306, 313, 319, 329, 359, 371, 387, 397, 422, 445, 469, 483, 486, 495, 500, 514, 634, 637, 657, 658, 676, 682, 701, 706, 779, 839, 867, 871], "ζ = 1/2": [21, 30, 45, 60, 69, 77, 82, 88, 105, 118, 122, 126, 137, 139, 155, 155, 170, 173, 179, 189, 197, 198, 214, 229, 231, 240, 250, 264, 267, 282, 284, 296, 308, 314, 314, 329, 361, 368, 392, 394, 425, 443, 473, 481, 486, 495, 499, 518, 633, 637, 657, 658, 676, 683, 701, 706, 779, 840, 867, 869]}}, "density_of_states": {"bin_width_cm-1": 50, "percent_of_modes": [5, 9, 10, 12, 9, 8, 7, 7, 3, 8, 3, 0, 3, 7, 3, 2, 2, 3]}, "mean_frequency_cm-1": 341, "mean_frequency_by_element_cm-1": {"Sb": 235, "O": 483, "F": 330}, "debye_temperature_of_the_mean_frequency_K": 655, "widest_gap_cm-1": 100, "branch_groups": [{"branches": 36, "range_cm-1": [0, 331], "kinetic_energy_percent": {"F": 60, "Sb": 27, "O": 13}}, {"branches": 2, "range_cm-1": [358, 375], "kinetic_energy_percent": {"F": 92}}, {"branches": 10, "range_cm-1": [383, 529], "kinetic_energy_percent": {"F": 56, "O": 33, "Sb": 11}}, {"branches": 2, "range_cm-1": [629, 638], "kinetic_energy_percent": {"F": 96}}, {"branches": 4, "range_cm-1": [656, 686], "kinetic_energy_percent": {"F": 84, "Sb": 14}}, {"branches": 2, "range_cm-1": [699, 728], "kinetic_energy_percent": {"F": 77, "Sb": 22}}, {"branches": 1, "range_cm-1": [779, 780], "kinetic_energy_percent": {"O": 90}}, {"branches": 3, "range_cm-1": [828, 880], "kinetic_energy_percent": {"O": 92}}], "zero_point_energy_meV_per_atom": 63.5, "vibrational_free_energy_meV_per_atom": {"50 K": 63, "100 K": 60, "200 K": 48, "298 K": 28, "600 K": -69, "1000 K": -254}, "vibrational_entropy_J_per_K_mol_atoms": {"50 K": 2.7, "100 K": 7.3, "200 K": 16.0, "298 K": 23.0, "600 K": 38.0, "1000 K": 50.2}, "isochoric_heat_capacity_J_per_K_mol_atoms": {"50 K": 4.3, "100 K": 9.3, "200 K": 15.8, "298 K": 19.3, "600 K": 23.1, "1000 K": 24.2}, "isochoric_specific_heat_at_298_K_J_per_g_K": 0.496, "mean_on_site_force_constant_N_per_m": {"Sb": 708, "O": 287, "F": 167}, "rms_displacement_along_one_axis_at_298_K_Å": null, "rms_displacement_along_one_axis_at_0_K_Å": {"Sb": 0.037, "O": 0.062, "F": 0.068}, "rms_displacement_by_axis_at_298_K_Å": null}, "ground_state": {"method": "r²SCAN+rVV10", "program": "dft", "energy_above_hull_meV_per_atom": 33, "magnetic_order": "none"}, "notes_on_the_results": {"notes": ["The zone's boundary is listed only where a wave doubles the cell. The softest mode there has 61% of its kinetic energy on Sb, 28% on F and 11% on O.", "In the interpolation, a few waves near zero frequency give 11% of the atoms' mass-weighted mean square displacement when warm. So the displacements at 298 K are unsettled and may be far off, and those at 0 K and the sums at 50 to 200 K are less sure than the rest.", "The displacements at 0 K are rough, since they rest on long waves that slide layers, chains or molecules past one another.", "The dispersion's lines are in the reciprocal axes of the conventional cell, and run from Γ up to the wave that doubles the primitive cell. A point with * is interpolated, which is least sure for the lowest branches, and can make a real mode imaginary. At ζ = 0 the longitudinal modes have their shift for that direction. Here the interpolation may well make the lowest modes too soft.", "The remaining notes are on the crystal's structure and ground state.", "The crystal's relaxation moved far from the starting structure.", "Another structure of this formula, one built by analogy with a form of IOF₃, in space group P2_12_12_1, whose strongest bonds, judged by their lengths, form a three-dimensional network, lies 27 meV per atom below the crystal."]}, "run_times": {"this_property": ["r²SCAN+rVV10 single point, 271 runs: from 11 s (20 atoms, 48 k-points) to 30 s (40 atoms, 24 k-points) on 16 vCPUs, summing to 90 min.", "r²SCAN DFPT permittivity and Born charges with their ground state (20 atoms, 40 k-points, further k-points of its own for the field's response): 40 s on 16 vCPUs (AMD EPYC).", "phonopy, phonon spectrum and thermal properties from given force constants (20 atoms): 8 s on 4 vCPUs (AMD EPYC).", "phonopy, phonon density of states from given force constants (20 atoms): 3 s on 4 vCPUs (AMD EPYC).", "phonopy, phonon dispersion from given force constants (20 atoms): 1 s on 4 vCPUs (AMD EPYC).", "Together these used 24 vCPU-hours."]}}